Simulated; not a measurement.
{"formula": "Y2Cu4SnGe3", "space_group": "P-4m2", "property": "electric field gradients and quadrupole couplings", "method": {"name": "r²SCAN", "program": "dft", "known_error": "In our tests on 74 crystals, 83 quadrupole couplings of various elements lay typically 10% from the measured ones, and within 25% four times in five, though small ones can be far off."}, "notes": ["The gradients are for atoms at rest. Vzz is the tensor's principal value of largest size. A coupling is the size of eQVzz/h, for the isotope's tabulated quadrupole moment Q (Stone, IAEA, INDC(NDS)-0833, 2021). A site's number counts its element's sites in the structure's order.", "Spin–orbit coupling is left out, which can move the gradients at and beside Sn. In our tests it moved some heavy elements' by next to nothing, and Bi's in Bi₂Se₃ by over half.", "The remaining notes are on the crystal's structure and ground state.", "r²SCAN puts grey tin, the reference for Sn, about 0.1 eV per atom too far below white tin, the metal (against the real difference in Mehl et al., arXiv:2010.07168). So a metal's formation energy can be about 0.1 eV too high for each Sn atom, as our fit to measured intermetallics also finds, with a wide scatter. That changes its energy above the hull only where elemental Sn is a competing phase."], "caution": "Some of these results are doubtful; see the notes after them.", "structure": {"cell": {"a": 4.096, "c": 10.503}, "sites": [["Y", "2g", 0, 0.5, 0.228], ["Cu", "1a", 0, 0, 0], ["Cu", "1b", 0.5, 0.5, 0], ["Cu", "2g", 0, 0.5, 0.6487], ["Sn", "1c", 0.5, 0.5, 0.5], ["Ge", "1d", 0, 0, 0.5], ["Ge", "2g", 0, 0.5, 0.8714]], "relaxed_in": "r²SCAN", "starting_structure": "a calculated one from the Alexandria database"}, "values": {"sites": {"Y": {"Vzz_1e21_V_per_m2": 4.03, "asymmetry": 0.12}, "Cu1": {"Vzz_1e21_V_per_m2": -0.62, "asymmetry": 0.0, "Vzz_axis": "along c", "isotope": "63Cu", "quadrupole_coupling_size_MHz": 3.29, "highest_NQR_line_MHz": 1.65}, "Cu2": {"Vzz_1e21_V_per_m2": -0.71, "asymmetry": 0.0, "Vzz_axis": "along c", "isotope": "63Cu", "quadrupole_coupling_size_MHz": 3.77, "highest_NQR_line_MHz": 1.89}, "Cu3": {"Vzz_1e21_V_per_m2": -2.53, "asymmetry": 0.17, "Vzz_axis": "along c (towards a neighbouring Ge)", "isotope": "63Cu", "quadrupole_coupling_size_MHz": 13.5, "highest_NQR_line_MHz": 6.76}, "Sn": {"Vzz_1e21_V_per_m2": -16.9, "asymmetry": 0.0}, "Ge1": {"Vzz_1e21_V_per_m2": -8.63, "asymmetry": 0.0, "isotope": "73Ge", "quadrupole_coupling_size_MHz": 40.9, "highest_NQR_line_MHz": 6.82}, "Ge2": {"Vzz_1e21_V_per_m2": -0.62, "asymmetry": 0.29, "isotope": "73Ge", "quadrupole_coupling_size_MHz": 2.94, "highest_NQR_line_MHz": 0.486}}}, "ground_state": {"method": "r²SCAN", "program": "dft", "energy_above_hull_meV_per_atom": 48, "magnetic_order": "none"}, "notes_on_the_results": {"notes": ["At Cu1, a coarser mesh of k-points changes the gradient by 6%.", "At Cu3, a coarser mesh of k-points changes the gradient by 5%.", "By Löwdin's projections, Cu1's d orbitals hold 9.70 electrons, and dxy + dx²−y² − (dxz + dyz)/2 − dz² is +0.03, with z along the axis of Vzz; Cu2's d orbitals hold 9.70 electrons, and dxy + dx²−y² − (dxz + dyz)/2 − dz² is +0.03, with z along the axis of Vzz; Cu3's d orbitals hold 9.71 electrons, and dxy + dx²−y² − (dxz + dyz)/2 − dz² is +0.02, with z along the axis of Vzz. These counts move charge from anions to cations, so they compare only between sites with like neighbours, and to about 0.03 electron. A positive imbalance makes Vzz more positive, but uneven p orbitals, which aren't counted, often outweigh it.", "At Y, Sn, Ge1 and Ge2, a coarser mesh of k-points may change the gradient by up to a quarter, or by 0.04 × 10²¹ V/m² where it is small."]}, "run_times": {"this_property": ["r²SCAN single point with electric field gradients (10 atoms, 2,250 k-points): 39 s on 16 vCPUs (AMD EPYC).", "r²SCAN single point with electric field gradients (10 atoms, 1,024 k-points): 67 s on 4 vCPUs (AMD EPYC).", "r²SCAN single point (10 atoms, 486 k-points): 45 s on 4 vCPUs (AMD EPYC).", "Together these used 18 vCPU-minutes."]}}